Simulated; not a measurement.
{"formula": "Sc4MgHf", "space_group": "P4/mmm", "property": "magnetic moments under pressure", "method": {"name": "r²SCAN, from cells of slightly less and more volume with the shape and atoms relaxed, at 0 K", "program": "dft", "known_error": "In our tests of r²SCAN on three strongly magnetic metals, the net moment's fall with pressure was within 12% of the measured one in two of them, but three times too small in YFe₂, and in 29 crystals whose d ln m/d ln V was 1 or more, another meta-GGA found no magnetic order in half, and typically differed by a factor of two in the rest."}, "notes": ["The values leave out spin–orbit coupling.", "The remaining notes are on the crystal's structure and ground state.", "r²SCAN can give a metal moments that are too large, or that the real one lacks, and can choose the wrong order."], "values": {"log_moment_slope_with_log_volume": 0.91, "hydrostatic_bulk_modulus_GPa": 59.5}, "structure": {"cell": {"a": 3.265, "c": 13.5}, "sites": [["Sc", "2g", 0, 0, 0.3379], ["Sc", "2h", 0.5, 0.5, 0.1661], ["Mg", "1a", 0, 0, 0], ["Hf", "1d", 0.5, 0.5, 0.5]], "relaxed_in": "r²SCAN", "starting_structure": "a calculated one from the Alexandria database"}, "ground_state": {"method": "r²SCAN", "program": "dft", "energy_above_hull_meV_per_atom": 52, "magnetic_order": "antiferromagnetic"}, "notes_on_the_results": {"notes": ["With 2% less and more volume (steps of 0.02 in ln V), and the shape and atoms relaxed, in the same magnetic order, the pressure changes by +1.23 and −1.15 GPa, which is a bulk modulus of 59.5 GPa. Each 1% of volume changes a by 0.32% and c by 0.35%.", "The integral of the spin density's size, which is 0.41 μB per atom, changes by −1.36% when squeezed and by +2.26% when stretched, so d ln m/d ln V is 0.91."]}, "run_times": {"this_property": ["r²SCAN relaxation in a fixed cell, 5 runs (6 atoms, 676 k-points, spin-polarised): from 16 s (1 step) to 46 s (4 steps) on 16 vCPUs (AMD EPYC), summing to 2.7 min."]}}